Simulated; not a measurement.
{"material": "amorphous Si₅₁B₃₂Al₁₇ oxynitride with 9% N", "family": "silicate glasses and oxynitrides", "design": {"base": "Si", "second": "Al", "second_percent": 17, "third": "B", "third_percent": 32, "fourth": null, "fourth_percent": 0, "nitrogen": 9}, "nominal_atomic_percent": {"Al": 6.34, "B": 11.94, "N": 5.64, "O": 57.04, "Si": 19.03}, "method": "One cell of this glass, which learned potentials quenched from the melt and DFT then relaxed. One cell's values scatter about the glass's. Springs kept the hot anions from pairing. So fast a quench leaves more disorder than a real glass has, and the composition may really crystallise or unmix. VASP then calculated the cells in r²SCAN+rVV10 at one k-point, without spin. A cell counts as relaxed if no force is over 0.15 eV/Å. A learned potential proposes how the ions follow a strain or a field, and directions in which it slides are pinned. That can leave one cell's modulus a fifth too high. The moduli are Voigt's averages, an upper bound. Neighbours are counted within 1.32 times the cation's usual distance to its three nearest anions, and their means are over the cations. The mean bond length averages each kind of bond's median. The formation energy is from the elements' crystals and molecules, whose runs had their own cutoff and k-meshes, with no correction. The electrons' responses are plain r²SCAN's. The spectrum is of independent electrons on a finer mesh, with the empty bands raised by HSE06's shift. Tauc's line is fitted where α is 30,000 to 200,000 per cm, and no gap is given where it ends well below the cells' lowest transitions. The index is at 633 nm, from ε∞ in a finite field, with that spectrum's dispersion.", "check_against_measurements": {"summary": "Against measurements on dense films and bulk glasses of oxides and oxynitrides, this method's mean error, and its root-mean-square error in a change, were: density 1% low and 5% (45 cases); Young's modulus 18% low and 21% (29 cases); index 1% high and 3% (34 cases); dielectric constant κ 3% low and 37% (76 cases); Tauc gap 13% low and 23% (31 cases, and 1 with no value). Over amorphous materials of all sorts, they were 1% high and 2% for 50 bond lengths, and 1% high and 13% for 53 coordination numbers. No formation energy or thermal conductivity was compared.", "properties": {"density": {"bar": "met", "least_change_taken_as_resolved": "12%"}, "Young's modulus": {"bar": "missed, with an error in a change of 21% (23% among films), against a bar of 11% and 64% for predicting no change", "least_change_taken_as_resolved": "26%"}, "refractive index": {"bar": "missed, with an error in a change of 4.1% among films, against a bar of 3.5% and 19% for predicting no change", "least_change_taken_as_resolved": "7%"}, "dielectric constant κ": {"bar": "missed, with an error in a change of 37% (45% among films), against a bar of 15% and 90% for predicting no change", "least_change_taken_as_resolved": "57%"}, "Tauc gap": {"bar": "missed, with an error in a change of 23%, against a bar of 9% and 39% for predicting no change", "least_change_taken_as_resolved": "26%"}, "mean bond length": {"bar": "missed, with an error in a change of 2.7% among films, against a bar of 2% and 22% for predicting no change", "least_change_taken_as_resolved": "4%"}, "mean coordination number": {"bar": "missed, with an error in a change of 13% (15% among films), against a bar of 10% and 69% for predicting no change", "least_change_taken_as_resolved": "17%"}}}, "caution": "Some of these results are doubtful; see the notes after them.", "atoms_in_the_cell": {"Al": 7, "B": 12, "N": 5, "O": 59, "Si": 19}, "density_g_per_cm3": 2.388, "youngs_modulus_gpa": 83.014, "mean_coordination": 3.737, "mean_bond_length_angstrom": 1.6, "formation_energy_ev_per_atom": -2.686, "bulk_modulus_gpa": 49.499, "shear_modulus_gpa": 34.009, "failures": [], "structure_from_the_learned_potential": {"cubic_cell_side_angstrom": 10.899, "positions_angstrom": {"Al": [[9.398, 10.474, 8.432], [5.991, 4.686, 9.166], [3.132, 0.495, 10.093], [3.333, 5.708, 7.965], [5.534, 10.519, 10.827], [6.888, 8.709, 8.933], [7.822, 4.118, 6.543]], "B": [[0.535, 1.352, 7.34], [9.404, 1.791, 6.453], [9.98, 9.675, 0.248], [3.875, 8.812, 5.478], [4.496, 9.569, 7.934], [5.675, 8.394, 0.896], [10.526, 3.488, 7.709], [2.229, 8.111, 8.982], [1.351, 10.25, 1.209], [3.481, 6.743, 4.19], [6.826, 10.877, 7.255], [2.785, 3.035, 9.52]], "N": [[2.163, 9.633, 2.271], [10.036, 0.934, 7.387], [3.418, 5.291, 4.097], [3.611, 9.547, 6.759], [0.828, 2.755, 7.455]], "O": [[2.416, 7.786, 10.323], [6.136, 7.324, 1.497], [7.743, 0.007, 3.363], [9.815, 9.062, 7.566], [4.988, 5.776, 8.318], [5.471, 3.035, 8.931], [1.813, 9.387, 8.667], [4.068, 3.048, 2.401], [1.012, 9.105, 6.032], [7.729, 4.66, 8.414], [2.6, 3.231, 10.862], [7.55, 10.378, 8.399], [1.997, 3.138, 5.206], [7.054, 10.844, 0.694], [10.845, 7.458, 9.804], [4.134, 0.553, 2.822], [1.163, 5.321, 10.625], [5.814, 0.836, 7.486], [3.783, 7.418, 5.363], [8.093, 4.732, 4.957], [4.12, 9.493, 4.317], [1.954, 4.5, 2.107], [9.882, 10.472, 10.075], [5.597, 8.815, 7.819], [2.473, 4.994, 6.544], [4.83, 9.364, 1.486], [6.383, 5.126, 10.806], [9.34, 6.267, 3.32], [0.095, 3.116, 0.869], [9.058, 3.856, 2.493], [4.316, 10.286, 9.242], [6.025, 8.789, 10.511], [4.528, 1.051, 0.351], [9.067, 5.841, 10.587], [2.866, 1.792, 9.051], [0.96, 7.197, 1.443], [2.775, 4.051, 8.593], [9.408, 3.195, 6.819], [8.812, 1.494, 5.28], [10.266, 4.332, 8.724], [6.352, 1.913, 2.149], [2.439, 7.176, 8.058], [6.91, 5.217, 2.606], [8.678, 3.344, 10.654], [0.033, 9.844, 1.232], [7.22, 10.515, 6.001], [0.516, 7.888, 3.769], [0.635, 5.404, 4.614], [9.137, 8.558, 0.415], [9.975, 7.266, 5.716], [1.582, 0.52, 7.104], [1.874, 0.115, 0.257], [8.158, 7.61, 9.032], [4.444, 5.444, 1.586], [6.434, 3.151, 6.496], [9.54, 9.801, 4.994], [3.071, 7.445, 3.082], [8.973, 1.485, 1.578], [3.889, 2.559, 6.78]], "Si": [[5.365, 2.421, 7.444], [10.292, 8.824, 6.082], [8.315, 4.993, 3.387], [10.533, 6.654, 4.329], [4.763, 1.705, 1.906], [8.892, 4.566, 9.612], [1.614, 8.064, 2.625], [3.52, 4.555, 2.543], [2.428, 3.268, 6.893], [1.122, 6.917, 10.782], [9.409, 2.985, 1.185], [1.958, 9.852, 7.096], [9.255, 7.407, 10.173], [7.55, 0.81, 1.944], [1.395, 4.034, 0.67], [3.784, 9.891, 2.776], [8.337, 10.86, 4.865], [6.028, 5.698, 1.345], [2.053, 4.719, 4.954]]}}, "structure_relaxed_by_dft": {"cubic_cell_side_angstrom": 10.908, "positions_angstrom": {"Al": [[9.405, 10.485, 8.441], [5.998, 4.681, 9.18], [3.13, 0.489, 10.096], [3.331, 5.703, 7.979], [5.546, 10.538, 10.809], [6.892, 8.712, 8.926], [7.827, 4.127, 6.558]], "B": [[0.519, 1.367, 7.352], [9.395, 1.803, 6.464], [9.987, 9.692, 0.255], [3.874, 8.824, 5.48], [4.495, 9.586, 7.928], [5.678, 8.404, 0.885], [10.535, 3.507, 7.721], [2.235, 8.115, 8.986], [1.355, 10.262, 1.222], [3.486, 6.746, 4.197], [6.83, 10.877, 7.258], [2.783, 3.04, 9.535]], "N": [[2.165, 9.637, 2.28], [10.03, 0.949, 7.395], [3.432, 5.29, 4.104], [3.608, 9.569, 6.759], [0.82, 2.771, 7.449]], "O": [[2.417, 7.791, 10.33], [6.153, 7.333, 1.475], [7.746, 0.002, 3.363], [9.827, 9.073, 7.575], [4.989, 5.768, 8.332], [5.481, 3.028, 8.948], [1.82, 9.395, 8.668], [4.077, 3.057, 2.387], [1.014, 9.116, 6.035], [7.733, 4.662, 8.425], [2.605, 3.242, 10.879], [7.555, 10.378, 8.406], [2.009, 3.134, 5.211], [7.057, 10.838, 0.698], [10.853, 7.457, 9.807], [4.146, 0.554, 2.808], [1.164, 5.325, 10.641], [5.822, 0.832, 7.489], [3.783, 7.428, 5.369], [8.097, 4.73, 4.967], [4.126, 9.501, 4.313], [1.964, 4.51, 2.113], [9.881, 10.481, 10.085], [5.603, 8.839, 7.81], [2.485, 4.995, 6.553], [4.829, 9.371, 1.476], [6.39, 5.119, 10.818], [9.359, 6.256, 3.328], [0.094, 3.125, 0.879], [9.047, 3.851, 2.49], [4.32, 10.306, 9.246], [6.024, 8.803, 10.503], [4.535, 1.054, 0.339], [9.07, 5.846, 10.605], [2.844, 1.794, 9.067], [0.958, 7.212, 1.44], [2.777, 4.057, 8.605], [9.413, 3.212, 6.827], [8.799, 1.494, 5.294], [10.273, 4.35, 8.735], [6.363, 1.914, 2.141], [2.444, 7.173, 8.068], [6.914, 5.234, 2.616], [8.69, 3.339, 10.657], [0.03, 9.863, 1.244], [7.223, 10.511, 6.004], [0.529, 7.883, 3.776], [0.646, 5.405, 4.632], [9.147, 8.562, 0.416], [9.989, 7.271, 5.723], [1.566, 0.528, 7.124], [1.892, 0.115, 0.271], [8.161, 7.61, 9.039], [4.45, 5.462, 1.586], [6.449, 3.146, 6.51], [9.545, 9.806, 4.997], [3.072, 7.44, 3.085], [8.983, 1.477, 1.573], [3.89, 2.551, 6.804]], "Si": [[5.373, 2.416, 7.455], [10.303, 8.833, 6.088], [8.32, 4.992, 3.395], [10.55, 6.653, 4.336], [4.772, 1.711, 1.895], [8.901, 4.572, 9.624], [1.621, 8.067, 2.627], [3.532, 4.565, 2.544], [2.427, 3.265, 6.904], [1.122, 6.923, 10.79], [9.415, 2.98, 1.185], [1.957, 9.874, 7.096], [9.263, 7.412, 10.181], [7.559, 0.804, 1.943], [1.395, 4.04, 0.681], [3.789, 9.899, 2.771], [8.337, 10.865, 4.866], [6.038, 5.706, 1.347], [2.068, 4.719, 4.963]]}}, "notes_on_the_results": {"known_limit": "Over the 6 cells of amorphous Si₅₁B₃₂Al₁₇ oxynitride with 9% N, 5 of the 72 B atoms have only two neighbours. The learned potential's fast quench often leaves such atoms, so boron's coordination here, and the properties that depend on it, needn't be a real glass's."}, "run_times": ["melt and quench on the learned potential PET-MAD-S 1.6 (with VASP's single points, to correct its pressure), 6 runs (99 to 102 atoms): 7,510 to 9,007 s each on 4 vCPUs (AMD EPYC).", "r²SCAN+rVV10 relaxation in VASP, 6 runs (99 to 102 atoms): 261 to 1,174 s each on 16 vCPUs (AMD EPYC, Intel Xeon).", "r²SCAN response to a field in VASP, 4 runs (99 to 102 atoms): 1,263 to 1,694 s each on 16 vCPUs (AMD EPYC).", "r²SCAN+rVV10 force constants in VASP, 4 runs (99 to 102 atoms): 577 to 804 s each on 16 vCPUs (AMD EPYC).", "r²SCAN+rVV10 elastic constants in VASP, 6 runs (99 to 102 atoms): 670 to 1,300 s each on 16 vCPUs (AMD EPYC).", "HSE06 levels in VASP, 4 runs (99 to 102 atoms): 113 to 207 s each on 16 vCPUs (AMD EPYC, Intel Xeon).", "r²SCAN optical spectrum in VASP, 4 runs (99 to 102 atoms): 429 to 822 s each on 16 vCPUs (AMD EPYC, Intel Xeon).", "r²SCAN response to a field in VASP (again, by damped steps, as the Born charges had missed their sum rule) (99 atoms): 1,649 s on 16 vCPUs (AMD EPYC)."]}